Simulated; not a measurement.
{"formula": "Mo3Al2C", "space_group": "P4_132", "property": "lattice thermal conductivity", "of": {"temperature_K": 300}, "method": {"name": "harmonic phonons by finite displacements in r²SCAN", "program": "Our DFT code for the forces and phonopy 4.13 for the interpolation, with our own scripts for the force constants and sums", "known_error": "In our tests of r²SCAN, 11 of 136 crystals with a measured structure had an imaginary mode, and in 7 crystals whose lowest mode was at 20i to 73i cm⁻¹, VASP's lay within 9 cm⁻¹ of it."}, "notes": ["The electrons are smeared by 0.15 eV, which weakens any anomaly that comes from the Fermi surface.", "In a metal an imaginary mode can depend on the functional: in our test on a compound without moments, one of about 70i cm⁻¹ in r²SCAN was a real 75 in PBEsol.", "The k-points can move a metal's low modes far: in our tests a denser mesh raised one by half in one metal, and made a large imaginary one real in another."], "caution": "Some of these results are doubtful; see the notes after them.", "structure": {"cell": {"a": 6.853}, "sites": [["Mo", "12d", 0.125, 0.2015, 0.4515], ["Al", "8c", 0.0668, 0.0668, 0.0668], ["C", "4a", 0.375, 0.375, 0.375]], "relaxed_in": "r²SCAN", "starting_structure": "a calculated one from the Materials Project"}, "values": {"conductivity_W_per_m_K": null}, "ground_state": {"method": "r²SCAN", "program": "our DFT code", "energy_above_hull_meV_per_atom": 61, "magnetic_order": "none"}, "notes_on_the_results": {"notes": ["No conductivity was calculated, since the Boltzmann equation needs every phonon to be real.", "The imaginary modes weren't calculated again with more k-points, although too few can make one where the bands are steep.", "There are imaginary modes at 3 of the 4 wavevectors that were calculated. The lowest calculated mode is 62i cm⁻¹ at M. It has 93% of its kinetic energy on Mo. Mo moves furthest. So the crystal, as calculated, would distort at 0 K, unless zero-point motion prevents it. Heat can make such a structure stable, which harmonic phonons can't show."]}, "run_times": {"this_property": ["Our DFT code, r²SCAN single point (24 atoms, 128 k-points): 29 s on 4 vCPUs (AMD EPYC).", "Our DFT code, r²SCAN single point, 30 runs: from 41 s (24 atoms, 128 k-points) to 2.7 min (48 atoms, 64 k-points) on 16 vCPUs (AMD EPYC), summing to 51 min.", "phonopy, phonon spectrum and thermal properties from given force constants (24 atoms): 2 s on 4 vCPUs (AMD EPYC).", "phonopy, phonon density of states from given force constants (24 atoms): 2 s on 4 vCPUs (AMD EPYC).", "Together these used 14 vCPU-hours."]}}